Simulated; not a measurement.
{"formula": "NaTiP2O7", "space_group": "P2_1/c", "property": "refractive index and optical absorption", "method": {"name": "r²SCAN+U by independent particles, moved to HSE06's gap, without excitons, local fields, phonons or spin–orbit coupling", "program": "dft", "known_error": "We have no test on magnets, and in our tests on 54 other crystals with direct gaps over 1.2 eV, it missed the refractive index measured below the gap by 3% on average."}, "notes": ["In a magnet one shift for all transitions is crude, and those within an ion's own shell, which colour many such crystals, are missing.", "The onsets share the error of HSE06's gap. In our tests on seven magnetic oxides of Ti or V, HSE06's gap was 0.9 to 2.2 eV wider than the measured one.", "Coordinates of k are in the reciprocal axes of the conventional cell.", "The remaining notes are on the crystal's structure and ground state.", "r²SCAN+U can choose the wrong magnetic order, or give one to a crystal that really has none.", "A U can give moments to a compound with one d electron that really has none, as it does the metal SrVO₃, and VO₂, whose ions really pair."], "caution": "The crystal's structure or ground state is in some doubt; see the notes after the results.", "structure": {"cell": {"a": 8.714, "b": 5.255, "c": 13.383, "beta": 116.99}, "sites": [["Na", "4e", 0.0528, 0.2266, 0.1904], ["Ti", "4e", 0.2373, 0.2344, 0.971], ["P", "4e", 0.1848, 0.7186, 0.1153], ["P", "4e", 0.3308, 0.7454, 0.3538], ["O", "4e", 0.0223, 0.7221, 0.6282], ["O", "4e", 0.1922, 0.0618, 0.5903], ["O", "4e", 0.2088, 0.606, 0.5349], ["O", "4e", 0.2217, 0.5391, 0.8631], ["O", "4e", 0.2449, 0.0119, 0.8446], ["O", "4e", 0.3399, 0.7186, 0.737], ["O", "4e", 0.4844, 0.2429, 0.5571]], "relaxed_in": "r²SCAN+U (U = 1.4 eV on Ti)", "starting_structure": "a calculated one from the Materials Project"}, "values": {"refractive_index_at_long_wavelengths": 1.64, "electronic_permittivity": 2.69, "refractive_index_at_589_nm": 1.66, "refractive_index_at_589_nm_by_polarisation": {"along c": 1.64, "along b": 1.65, "perpendicular to the bc plane": 1.69}, "birefringence_at_long_wavelengths": 0.046, "birefringence_at_589_nm": 0.052, "abbe_number": 48, "onset_of_direct_absorption_at_1_per_μm_eV": 3.27, "onset_above_band_gap_eV": 0.16, "onset_of_direct_absorption_at_10_per_μm_eV": 6.11, "direct_absorption_at_589_nm_per_μm": 0, "efficiency_of_an_ideal_solar_cell_0.5_μm_thick_by_direct_absorption_percent": 1.1}, "ground_state": {"method": "r²SCAN+U", "program": "dft", "energy_above_hull_meV_per_atom": 0, "magnetic_order": "ferromagnetic", "kind_of_order_is_decided_in_this_method": false}, "notes_on_the_results": {"notes": ["Every transition is moved up by 1.19 eV, which makes the least direct gap 3.21 eV, as in HSE06. The band gap in HSE06 is 3.12 eV, and without phonons nothing is absorbed between the two.", "The transition across r²SCAN+U's least direct gap, at a point near k = (0.49, 0.37, 0.01), is forbidden or nearly so: its Kane energy 2|p|²/m is under 0.01 eV. No transition at that point up to 3.0 eV higher has a mean Kane energy of 1 eV.", "The polarisations' onsets lie close together: their spread, from where one reaches 1 per μm to where all do, is 0.08 eV.", "Up to 10 eV, the mean ε₂, smoothed by 0.1 eV, has peaks of 1.4 at 7.0 eV and 1.8 at 8.7 eV.", "Sunlight (AM1.5G) offers 1.3 mA/cm² above the band gap of 3.12 eV, of which a film 500 nm thick on a mirror, with no reflection at its front, absorbs 0.4 by direct transitions. With only the radiative loss of a perfect absorber with that gap, a film's efficiency would be 1.1%.", "The remaining notes are on the crystal's structure and ground state.", "The magnetic order is undecided, since the lowest states are too close to rank with confidence."]}, "run_times": {"this_property": ["HSE06 single point with band energies (44 atoms, 18 k-points, bands at 8 k-points, spin-polarised): 71 s on 32 vCPUs (AMD EPYC).", "r²SCAN+U single point with independent-particle optics (44 atoms, 80 k-points, 290 bands, k·p interpolation between the k-points, spin-polarised): 2.2 min on 16 vCPUs (AMD EPYC).", "r²SCAN+U single point with independent-particle optics (44 atoms, 80 k-points, 1 k-point for the optics, 81 empty bands, spin-polarised): 1.7 min on 16 vCPUs (AMD EPYC).", "Together these used 1.7 vCPU-hours."]}}